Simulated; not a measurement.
{"formula": "W2Co", "space_group": "I4/mcm", "property": "orbital make-up of the electronic states", "method": {"name": "r²SCAN, with Löwdin's projections of the states", "program": "our DFT code", "known_error": "In our tests on 61 crystals, our DFT code and VASP agreed within 0.05 eV on a centre and 1 point on a share nine times in ten, but another choice of orbitals often changes a share by 10 to 60% of itself, and typically moves a centre by 0.1 eV, or by 0.3 for an early metal's d and 0.7 for a metal's p."}, "notes": ["Our DFT code projects the states on free atoms' orbitals, made orthogonal by Löwdin's method, and our own script averages over energy, so counts and shares are approximate.", "A shell's centre is the mean energy of the middle 80% of its filled states, over all its element's atoms, and its marks are the means around their 10% and 90% points. Its count includes its share of the bonds, so a formally empty shell has one too.", "Energies are from the Fermi level, and states are counted down to −12 eV, or −17 for W 5d. A shell may have gaps between its marks, so its centre is a mean and needn't be a level. Weight in a distant band can pull a mark far out, and the centre too.", "Densities of states are of both spins, and are converged to about 5%, except beside narrow peaks and in dips. Those at the Fermi level are averaged over about 0.1 eV, so beside a steep edge they take in its tail.", "The rest of the states lies in shells that aren't named, such as most elements' outer s, or in no orbital, as between the atoms. Most metals' empty p shells aren't projected on, so their neighbours' counts and shares take in part of that weight.", "These states are calculated without spin–orbit coupling, which would split W 5d.", "The remaining notes are on the crystal's structure and ground state.", "r²SCAN puts the magnetic metals Cr, Fe and Co too low in energy beside many of their compounds, so one that has been made can seem unstable, most of all where that element is among its competing phases."], "caution": "The crystal's structure or ground state is in some doubt; see the notes after the results.", "structure": {"cell": {"a": 5.937, "c": 4.753}, "sites": [["W", "8h", 0.1599, 0.6599, 0], ["Co", "4a", 0, 0, 0.25]], "relaxed_in": "r²SCAN", "starting_structure": "a calculated one from the Open Quantum Materials Database"}, "values": {"filled_shells": {"W 5d": {"electrons_per_atom": 5.0, "centre_eV": -2.91, "lower_mark_eV": -5.4, "upper_mark_eV": -0.7}, "Co 3d": {"electrons_per_atom": 7.8, "centre_eV": -2.66, "lower_mark_eV": -4.6, "upper_mark_eV": -0.9}}, "states_at_the_fermi_level_per_eV_per_atom": 0.78, "mean_states_per_eV_per_atom_in_ranges_from_the_fermi_level": {"−1.5 to 0 eV": 1.02, "−0.3 to 0 eV": 0.7, "0 to 0.3 eV": 0.71, "0 to 1.5 eV": 0.85}, "shares_at_the_fermi_level_percent": {"W 5d": 60, "Co 3d": 32, "the rest": 8}, "states_at_the_fermi_level_per_eV_per_atom_of_its_element": {"W 5d": 0.7, "Co 3d": 0.74}}, "ground_state": {"method": "r²SCAN", "program": "our DFT code", "energy_above_hull_meV_per_atom": 113, "magnetic_order": "antiferromagnetic", "kind_of_order_is_decided_in_this_method": false}, "notes_on_the_results": {"notes": ["Within 1.5 eV of the Fermi level the density of states, per eV and atom and averaged over about 0.1 eV, is highest (1.54) at the lower end of that range. Within 1.5 eV of the Fermi level it is lowest (0.63) at +0.30 eV.", "The remaining notes are on the crystal's structure and ground state.", "The magnetic order is undecided, since the lowest states are too close to rank with confidence. DFT often gives a metal weak moments that the real one lacks, so this one's may not be real."]}, "run_times": {"this_property": ["Our DFT code, r²SCAN single point with density of states (12 atoms, 288 k-points, 1,694-point k-mesh for the density of states, spin-polarised): 56 s on 16 vCPUs (AMD EPYC)."]}}